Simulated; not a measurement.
{"formula": "Zn4SeS3", "space_group": "P-43m", "property": "core-level shift in X-ray photoemission", "of": {"line": "Se 3d", "reference": "2H-NbSe₂, in space group 194"}, "method": {"name": "r²SCAN without spin–orbit coupling, with a core electron taken out of one atom in a supercell of 32 atoms, and the valence electrons relaxed (ΔSCF). Our own script subtracts the reference crystal's result", "program": "VASP 6.6.1, with our DFT code and pydefect 0.10.1 for a charged supercell's images", "known_error": "In our tests on 31 lines of mostly covalent crystals with a gap and no oxygen or halogen, it missed the measured shifts by 0.3 eV on average, usually too high, and by about 0.9 in diamond, AlN and ZnS, while in ionic oxides most shifts were about 1 eV too high."}, "notes": ["The hole leaves the supercell charged. The screening part includes a correction of +0.42 eV for its periodic images, with the electrons' permittivity of 5.7 that our DFT code gives in r²SCAN.", "Counted from the valence band's top, as the known error's measurements of such crystals are too, a shift tells as much of that top as of the atom's charge. Counted from the Fermi level, as most spectra are, the line would lie higher by up to that top's real distance from the conduction band. The top is r²SCAN's, whose error differs between kinds of state, so a small shift between two crystals with unlike tops may be the functional's.", "A positive shift is a higher binding energy than the reference's. The initial-state part is from the level's depth in the ground state, and the screening part is positive where the hole is screened less well than in the reference. Satellites, vibrations and surfaces are left out.", "The level's depth is from the crystal's own cell, and the screening part from two runs of the supercell with the same settings, with the hole and without. There the hole's atom is a species of its own, and the others may have softer PAW files.", "The reference was calculated at its measured structure.", "The remaining notes are on the crystal's structure and ground state.", "The gap in r²SCAN is typically 20 to 30% too narrow, by our tests."], "structure": {"cell": {"a": 5.459}, "sites": [["Zn", "4e", 0.2563, 0.2563, 0.2563], ["Se", "1a", 0, 0, 0], ["S", "3c", 0, 0.5, 0.5]], "relaxed_in": "r²SCAN", "starting_structure": "an ordered model of a disordered alloy, made by putting other elements into a structure from the Materials Project or the Crystallography Open Database and relaxing it with the learned potential PET-OMat"}, "values": {"binding_energy_from_the_valence_band_top_eV": 53.26, "binding_energy_shift_eV": 0.16, "initial_state_part_eV": -0.75, "screening_part_eV": 0.91, "counted_from": "the valence band's top", "reference_counted_from": "the Fermi level"}, "ground_state": {"method": "r²SCAN", "program": "our DFT code", "energy_above_hull_meV_per_atom": 8, "magnetic_order": "none"}, "run_times": {"this_property": ["Our DFT code, r²SCAN DFPT permittivity and Born charges with their ground state (8 atoms, 108 k-points, 108-point k-mesh for the density and further k-points of its own for the field's response): 41 s on 4 vCPUs (AMD EPYC).", "pydefect, image-charge correction: 2 s on 4 vCPUs (AMD EPYC).", "Its runs, timed or not, include those on its reference."]}}